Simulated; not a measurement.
{"material": "amorphous SiO₂/largely crystalline HfO₂ with an oxide layer of 50% Ge and 50% Nb", "family": "dipole layers between amorphous silica and largely crystalline hafnia", "design": {"dopant": "Nb", "codopant": "Ge", "share": 50}, "added_cations_1e14_per_cm2": {"Ge": 3.63, "Nb": 3.63}, "method": "Learned potentials made this structure. NEP89 quenched the two films, and PET-MAD relaxed them, and then, with every mass set to 25 u, melted the middle of the stack at 5000 K, held it at 3200 K for 4.5 ps, cooled it to 1400 K in 9 ps and then to 100 K, and relaxed it. r²SCAN at 500 eV (PAW, Γ point, dipole correction) then relaxed it for up to 12 steps, towards 0.12 eV/Å. Atoms tagged 0 stayed where the potentials put them, and those tagged 2 moved as one body. The undoped stacks' and crystalline oxides' values were calculated beforehand in the DFT code, with the same PAW files. A threshold shift is the vacuum step of a blank, which is the same stack with a layer of HfO₂, less this stack's.", "check_against_measurements": "This method missed its check: for six elements, differences between mean shifts were 0.32 V off, where 0.25 was allowed and predicting no change gives 0.44. That supports a large change's direction, and not its size. The other quantities are unchecked. No measured shift was compared for Ge. No measured shift was compared for Nb.", "limits": "There is no silicon channel, gate metal or fixed charge, and the layer was put at the interface by hand. The potentials have no explicit long-range electrostatics. PET-MAD's energies favour large dipoles more than r²SCAN's do, so it probably exaggerates differences between layers. The slab's free faces can set its gap. The melt's height is fixed by an assumed volume for each oxide, which the added thickness mostly repeats.", "note": "This is one small glass. Its step scatters from glass to glass by 0.6 to 1.2 V, depending on the layer, so only the mean of many is a prediction. A state's shares are as the DFT code divides it among the atoms, and another division would give other shares.", "zero_of_the_shifts": "The blank only adds HfO₂ to HfO₂, which should shift nothing, yet its vacuum step lies 0.26 ± 0.05 V from that of the stack with no layer, for an unknown cause. So the zero of these shifts is unsure by about that much, and those from the blank were mostly more negative than the measured ones. This layer's mean shift is negative from the blank and positive from the stack with no layer, so the calculation doesn't show which way it moves a threshold.", "threshold_shift_of_all_cells_V": {"mean": -0.135, "standard_error": 0.064, "cells": 125, "mean_from_the_stack_with_no_layer": 0.124}, "r2SCAN": {"vacuum_step_hafnia_less_silica_eV": -0.313, "slab_gap_eV": 3.03, "highest_filled_state_shares": {"O": 0.95, "Si": 0.0, "Hf": 0.05, "Nb": 0.0, "Ge": 0.0}, "lowest_empty_state_shares": {"O": 0.34, "Si": 0.0, "Hf": 0.03, "Nb": 0.59, "Ge": 0.04}, "threshold_shift_V": -0.484, "largest_force_left_eV_per_angstrom": 0.093, "dopants": {"Ge": {"effective_coordination_number": 3.97, "oxygen_bond_angstrom": 1.749, "share_of_its_oxygens_on_Si": 0.12, "share_of_its_oxygens_on_Hf": 0.44}, "Nb": {"effective_coordination_number": 4.22, "oxygen_bond_angstrom": 1.886, "share_of_its_oxygens_on_Si": 0.11, "share_of_its_oxygens_on_Hf": 0.39}}, "Si_O_Si_bridges": 46, "oxygens_on_one_Si": 4, "O_O_bonds": 0}, "structure_from_the_learned_potentials": {"cell_angstrom": [10.5, 10.5, 30.0], "elements": "O Si O O Si O O O Si O O O Si Si O O Si O O Si Si Si O O O O O O O Si Si O O Si O Si Si O Si O O O O O O O Si O O Si O Si O Si O Si O O O Si O O O Si O O Si Si O O O O O O Hf O O Hf O Hf O Hf O O Hf O O O O O O Hf O O Hf Hf O O Hf O Hf O O O O O O Hf Hf Hf O Hf O Hf Hf O Hf O O O O Hf O O O Hf Hf O O Hf O O O Hf O O Hf O O O Hf O O O O O O O O Nb O Ge O O Nb Nb Ge Ge O O O O Nb O O O O O Ge O", "tags": "11101001111001111000000001101101110011010000100011111010011010010000101122212222121121212211212111112211211111222112112211221221122212111222122111111111111111111111111111", "positions_angstrom": [[0.475, 8.564, 12.538], [9.8, 9.605, 12.205], [6.006, 6.227, 9.282], [5.727, 4.44, 7.556], [2.972, 8.107, 11.217], [9.86, 3.636, 6.156], [4.069, 10.345, 7.895], [7.681, 7.628, 10.649], [0.729, 1.719, 12.056], [6.826, 3.896, 9.926], [3.098, 9.625, 11.714], [3.89, 1.062, 5.552], [5.192, 7.603, 6.34], [6.14, 1.153, 11.146], [0.909, 5.086, 10.364], [3.257, 5.707, 9.322], [1.706, 6.187, 9.47], [2.062, 2.992, 5.905], [9.553, 6.292, 6.314], [6.739, 4.906, 8.714], [4.602, 10.347, 6.35], [10.162, 10.208, 6.782], [0.714, 2.523, 8.092], [4.682, 3.587, 5.468], [3.867, 2.398, 7.811], [8.54, 9.123, 13.098], [2.239, 1.425, 12.531], [0.279, 1.008, 5.985], [8.937, 2.328, 9.473], [8.481, 8.623, 9.633], [3.622, 2.554, 6.191], [1.79, 7.686, 10.151], [4.791, 1.264, 12.053], [7.012, 9.649, 13.019], [6.201, 0.14, 6.517], [4.479, 6.776, 9.184], [1.126, 7.202, 13.115], [0.644, 1.473, 10.472], [4.22, 1.172, 8.837], [3.158, 1.111, 10.035], [7.399, 4.626, 5.58], [4.439, 8.884, 5.642], [8.222, 4.952, 8.027], [5.248, 6.187, 5.546], [5.683, 1.262, 9.58], [1.017, 6.368, 8.022], [5.783, 4.693, 5.963], [9.318, 7.638, 8.65], [9.002, 4.359, 11.246], [0.05, 4.667, 11.678], [2.634, 7.152, 12.496], [3.336, 0.718, 11.599], [10.205, 0.616, 12.669], [8.778, 4.847, 6.48], [6.74, 10.197, 11.517], [7.301, 9.563, 7.02], [8.658, 9.953, 6.241], [1.223, 7.319, 14.71], [0.233, 5.894, 12.726], [10.303, 7.266, 7.406], [7.343, 2.161, 11.581], [10.142, 0.188, 8.336], [4.367, 7.405, 7.711], [8.105, 3.177, 10.572], [7.586, 9.566, 8.622], [0.325, 8.695, 6.752], [10.347, 1.604, 9.104], [0.586, 2.57, 6.477], [0.469, 3.275, 12.402], [6.732, 8.081, 6.617], [9.416, 9.526, 10.628], [4.37, 7.819, 10.429], [8.69, 9.446, 22.518], [5.191, 6.723, 22.717], [1.692, 8.197, 24.102], [3.631, 8.105, 20.552], [3.433, 1.801, 24.526], [10.438, 0.36, 22.996], [5.184, 4.193, 22.52], [10.438, 5.609, 23.003], [9.501, 4.809, 18.498], [5.193, 8.196, 24.107], [3.476, 5.383, 20.903], [3.552, 2.358, 17.247], [6.939, 0.359, 23.004], [1.764, 7.741, 18.982], [6.937, 1.798, 24.532], [8.544, 2.074, 20.116], [10.441, 9.492, 24.47], [1.689, 6.722, 22.715], [9.488, 2.12, 17.666], [8.639, 4.072, 20.353], [1.688, 1.473, 22.71], [6.925, 0.131, 20.729], [8.685, 2.945, 24.107], [1.669, 9.229, 20.422], [3.406, 0.133, 20.864], [2.309, 9.147, 16.518], [7.162, 1.585, 18.789], [6.907, 5.06, 20.928], [1.685, 2.944, 24.104], [6.944, 9.492, 24.48], [8.785, 4.19, 15.787], [0.945, 3.85, 16.484], [3.44, 7.053, 24.526], [6.865, 1.673, 16.763], [3.206, 5.255, 16.078], [5.251, 3.904, 20.195], [10.425, 1.409, 19.379], [3.384, 6.573, 19.288], [10.437, 1.798, 24.528], [3.439, 5.609, 23.001], [8.69, 6.723, 22.716], [3.318, 1.358, 19.167], [1.706, 4.001, 20.47], [8.688, 1.476, 22.714], [10.482, 6.689, 19.113], [10.389, 8.12, 20.574], [3.443, 9.495, 24.478], [10.442, 7.05, 24.531], [1.637, 2.672, 18.798], [8.488, 9.076, 20.407], [5.196, 9.443, 22.521], [5.189, 1.472, 22.718], [8.068, 7.11, 15.997], [8.692, 8.196, 24.104], [6.938, 5.608, 23.005], [10.404, 5.425, 20.818], [8.66, 7.635, 18.835], [3.438, 0.359, 23.0], [6.928, 4.241, 24.481], [1.695, 9.444, 22.517], [10.418, 0.062, 20.899], [5.185, 2.947, 24.106], [4.47, 9.949, 18.462], [4.266, 4.704, 18.564], [5.237, 9.383, 20.438], [8.679, 4.195, 22.523], [6.943, 7.049, 24.532], [1.685, 4.194, 22.521], [8.623, 8.768, 17.174], [10.431, 4.241, 24.477], [3.434, 4.244, 24.478], [7.0, 3.596, 19.004], [10.464, 7.36, 17.133], [7.86, 5.891, 13.392], [6.105, 8.3, 13.151], [1.766, 5.268, 18.787], [6.702, 8.127, 20.398], [4.146, 9.167, 16.7], [8.681, 10.266, 18.673], [4.566, 6.308, 16.172], [5.448, 5.704, 11.96], [6.83, 0.33, 14.097], [2.647, 3.922, 17.36], [7.689, 5.577, 15.22], [9.824, 3.721, 17.133], [0.793, 8.39, 16.006], [4.481, 7.822, 15.319], [3.389, 2.862, 20.569], [5.903, 5.29, 15.698], [6.742, 9.377, 16.624], [6.733, 6.815, 12.119], [4.605, 0.147, 15.686], [1.596, 0.139, 18.965], [9.997, 9.544, 15.898], [4.556, 7.266, 17.716], [0.1, 2.897, 20.728], [6.374, 0.39, 15.772], [5.306, 1.874, 19.484]]}, "structure_after_r2SCAN": {"cell_angstrom": [10.5, 10.5, 30.0], "elements": "O Si O O Si O O O Si O O O Si Si O O Si O O Si Si Si O O O O O O O Si Si O O Si O Si Si O Si O O O O O O O Si O O Si O Si O Si O Si O O O Si O O O Si O O Si Si O O O O O O Hf O O Hf O Hf O Hf O O Hf O O O O O O Hf O O Hf Hf O O Hf O Hf O O O O O O Hf Hf Hf O Hf O Hf Hf O Hf O O O O Hf O O O Hf Hf O O Hf O O O Hf O O Hf O O O Hf O O O O O O O O Nb O Ge O O Nb Nb Ge Ge O O O O Nb O O O O O Ge O", "tags": "11101001111001111000000001101101110011010000100011111010011010010000101122212222121121212211212111112211211111222112112211221221122212111222122111111111111111111111111111", "positions_angstrom": [[0.427, 8.59, 12.609], [9.739, 9.607, 12.244], [6.011, 6.235, 9.258], [5.727, 4.44, 7.556], [2.932, 8.087, 11.246], [9.86, 3.636, 6.156], [4.069, 10.345, 7.895], [7.688, 7.584, 10.683], [0.688, 1.716, 12.067], [6.805, 3.88, 9.914], [3.068, 9.622, 11.697], [3.89, 1.062, 5.552], [5.192, 7.603, 6.34], [6.102, 1.125, 11.181], [0.9, 5.036, 10.329], [3.257, 5.699, 9.306], [1.702, 6.163, 9.471], [2.062, 2.992, 5.905], [9.553, 6.292, 6.314], [6.739, 4.906, 8.714], [4.602, 10.347, 6.35], [10.162, 10.208, 6.782], [0.714, 2.523, 8.092], [4.682, 3.587, 5.468], [3.867, 2.398, 7.811], [8.486, 9.133, 13.148], [2.194, 1.402, 12.531], [0.279, 1.008, 5.985], [8.92, 2.309, 9.454], [8.459, 8.595, 9.653], [3.622, 2.554, 6.191], [1.75, 7.641, 10.188], [4.742, 1.287, 12.058], [6.925, 9.558, 13.096], [6.201, 0.14, 6.517], [4.479, 6.776, 9.184], [1.048, 7.196, 13.154], [0.623, 1.471, 10.479], [4.22, 1.172, 8.837], [3.142, 1.113, 10.023], [7.399, 4.626, 5.58], [4.439, 8.884, 5.642], [8.222, 4.952, 8.027], [5.248, 6.187, 5.546], [5.674, 1.23, 9.601], [1.017, 6.368, 8.022], [5.783, 4.693, 5.963], [9.318, 7.638, 8.65], [8.973, 4.342, 11.212], [0.022, 4.661, 11.646], [2.572, 7.18, 12.556], [3.298, 0.716, 11.591], [10.139, 0.634, 12.67], [8.778, 4.847, 6.48], [6.65, 10.17, 11.616], [7.301, 9.563, 7.02], [8.658, 9.953, 6.241], [1.049, 7.154, 14.754], [0.155, 5.926, 12.64], [10.303, 7.266, 7.406], [7.323, 2.132, 11.571], [10.142, 0.188, 8.336], [4.367, 7.405, 7.711], [8.079, 3.147, 10.554], [7.586, 9.566, 8.622], [0.325, 8.695, 6.752], [10.347, 1.604, 9.104], [0.586, 2.57, 6.477], [0.442, 3.28, 12.391], [6.732, 8.081, 6.617], [9.37, 9.516, 10.659], [4.32, 7.803, 10.432], [8.376, 8.944, 22.74], [4.877, 6.221, 22.939], [1.377, 7.695, 24.325], [3.362, 7.606, 20.751], [3.118, 1.299, 24.748], [10.123, -0.141, 23.218], [4.87, 3.692, 22.742], [10.123, 5.108, 23.225], [9.199, 4.357, 18.685], [4.879, 7.694, 24.329], [3.161, 4.904, 21.116], [3.259, 1.856, 17.483], [6.624, -0.143, 23.226], [1.473, 7.256, 19.224], [6.622, 1.297, 24.754], [8.25, 1.595, 20.33], [10.127, 8.99, 24.692], [1.374, 6.22, 22.937], [9.225, 1.691, 17.856], [8.336, 3.592, 20.574], [1.373, 0.971, 22.933], [6.621, -0.349, 20.931], [8.371, 2.444, 24.33], [1.368, 8.745, 20.647], [3.11, -0.376, 21.076], [2.14, 8.672, 16.778], [6.839, 1.104, 19.043], [6.596, 4.584, 21.155], [1.371, 2.443, 24.326], [6.63, 8.99, 24.702], [8.582, 3.832, 15.932], [0.691, 3.409, 16.704], [3.126, 6.551, 24.748], [6.553, 1.244, 17.015], [3.002, 4.782, 16.299], [4.939, 3.415, 20.454], [10.123, 0.946, 19.581], [3.1, 6.088, 19.493], [10.123, 1.296, 24.75], [3.124, 5.108, 23.224], [8.376, 6.221, 22.938], [3.014, 0.893, 19.415], [1.394, 3.532, 20.687], [8.373, 0.974, 22.936], [10.194, 6.216, 19.295], [10.081, 7.628, 20.781], [3.129, 8.993, 24.7], [10.128, 6.548, 24.753], [1.356, 2.207, 19.025], [8.218, 8.612, 20.612], [4.882, 8.942, 22.744], [4.874, 0.97, 22.94], [7.882, 6.741, 16.104], [8.378, 7.694, 24.326], [6.624, 5.106, 23.227], [10.096, 4.951, 21.012], [8.41, 7.215, 18.971], [3.124, -0.143, 23.223], [6.614, 3.739, 24.703], [1.38, 8.942, 22.739], [10.102, -0.423, 21.105], [4.871, 2.445, 24.328], [4.289, 9.456, 18.665], [3.967, 4.195, 18.8], [4.962, 8.866, 20.668], [8.365, 3.694, 22.745], [6.628, 6.547, 24.754], [1.371, 3.692, 22.743], [8.408, 8.376, 17.349], [10.116, 3.739, 24.699], [3.12, 3.742, 24.7], [6.693, 3.111, 19.258], [10.274, 6.885, 17.275], [7.686, 5.625, 13.494], [6.089, 8.161, 13.172], [1.482, 4.79, 18.98], [6.452, 7.635, 20.626], [3.981, 8.705, 16.899], [8.4, 9.837, 18.876], [4.362, 5.833, 16.394], [5.419, 5.699, 11.871], [6.624, 0.109, 14.276], [2.391, 3.445, 17.579], [7.499, 5.214, 15.325], [9.552, 3.289, 17.314], [0.608, 7.986, 16.219], [4.318, 7.346, 15.526], [3.062, 2.368, 20.834], [5.742, 4.886, 15.882], [6.542, 8.972, 16.745], [6.769, 6.691, 12.164], [4.382, -0.318, 15.839], [1.301, -0.341, 19.198], [9.836, 9.172, 16.175], [4.327, 6.772, 17.937], [-0.211, 2.421, 20.941], [6.127, 0.005, 15.947], [4.988, 1.406, 19.747]]}, "run_times": ["melt and quench of 2 cells with the learned potential PET-MAD, 64 runs (170 atoms): 2,487 to 5,472 s each on 4 vCPUs (AMD EPYC, Intel Xeon).", "r²SCAN relaxation, 128 runs (170 atoms): 121 to 1,749 s each on 16 vCPUs (AMD EPYC, Intel Xeon).", "HSE06 single point, 4 runs (170 atoms): 461 to 986 s each on 16 vCPUs (AMD EPYC, Intel Xeon)."]}